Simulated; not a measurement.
{"material": "amorphous SiO₂/largely crystalline HfO₂ with an oxide layer of 50% Eu and 50% Lu, at 10.9×10¹⁴ cations/cm²", "family": "thinner and thicker dipole layers between amorphous silica and largely crystalline hafnia", "design": {"dopant": "Eu", "codopant": "Lu", "share": 50, "cations": 12}, "added_cations_1e14_per_cm2": {"Eu": 5.44, "Lu": 5.44}, "method": "Learned potentials made this structure. NEP89 quenched the two films, and PET-MAD relaxed them, and then, with every mass set to 25 u, melted the middle of the stack at 5000 K, held it at 3200 K for 4.5 ps, cooled it to 1400 K in 9 ps and then to 100 K, and relaxed it. r²SCAN in VASP at 420 eV (PAW, Γ point, dipole correction) then relaxed it for up to 12 steps, towards 0.12 eV/Å. Atoms tagged 0 stayed where the potentials put them, and those tagged 2 moved as one body. A threshold shift is the vacuum step of a blank, which is the same stack with a layer of HfO₂, less this stack's. The learned potential is poor for open 4f shells, so it melted Y in place of Eu, and only the DFT relaxation tells the two apart. There Eu is trivalent, with its 4f electrons held in the core, so their levels are left out of the gap. Our DFT code has no PAW file of Eu, Gd or Yb with 4f in the core, so VASP calculated these cells. The undoped ones are our DFT code's. The blank's layer has as many cations as this one. What HSE06 adds to the blank is taken from a blank with eight. No cell was tested for whether bonds still join the silica to the hafnia.", "check_against_measurements": "At this dose the method failed its check. With La, Al and Y, mean shifts from the blank were 0.37 V off, where predicting no shift gives 0.29, though the three came out in the measured order. From the stack with no layer, which wasn't the check's zero, they were 0.20 V off. The measured values were interpolated or scaled from other doses, and the other elements and quantities are unchecked at this one. No measured shift was compared for Eu. No measured shift was compared for Lu.", "limits": "There is no silicon channel, gate metal or fixed charge, and the layer was put at the interface by hand. The potentials have no explicit long-range electrostatics. PET-MAD's energies favour large dipoles more than r²SCAN's do, so it probably exaggerates differences between layers. The slab's free faces can set its gap. The melt's height is fixed by an assumed volume for each oxide, which the added thickness mostly repeats.", "note": "This is one small glass. Its step scatters from glass to glass by 0.6 to 1.2 V, depending on the layer, so only the mean of many is a prediction. A state's shares are of its weight inside VASP's PAW spheres, and another division would give other shares.", "zero_of_the_shifts": "The blank only adds HfO₂ to HfO₂, which should shift nothing, yet its vacuum step lies 0.41 ± 0.05 V from that of the stack with no layer, for an unknown cause. So the zero of these shifts is unsure by about that much, and those from the blank were mostly more negative than the measured ones.", "threshold_shift_of_all_cells_V": {"mean": -0.545, "standard_error": 0.083, "cells": 128, "mean_from_the_stack_with_no_layer": -0.135}, "r2SCAN": {"vacuum_step_hafnia_less_silica_eV": -0.513, "slab_gap_eV": 3.816, "highest_filled_state_shares": {"O": 0.88, "Si": 0.0, "Hf": 0.03, "Lu": 0.02, "Eu": 0.07}, "lowest_empty_state_shares": {"O": 0.15, "Si": 0.0, "Hf": 0.85, "Lu": 0.0, "Eu": 0.0}, "threshold_shift_V": -0.945, "largest_force_left_eV_per_angstrom": 0.685, "dopants": {"Eu": {"effective_coordination_number": 5.81, "oxygen_bond_angstrom": 2.339, "share_of_its_oxygens_on_Si": 0.21, "share_of_its_oxygens_on_Hf": 0.61}, "Lu": {"effective_coordination_number": 4.9, "oxygen_bond_angstrom": 2.171, "share_of_its_oxygens_on_Si": 0.16, "share_of_its_oxygens_on_Hf": 0.6}}, "Si_O_Si_bridges": 45, "oxygens_on_one_Si": 6, "O_O_bonds": 0}, "structure_from_the_learned_potentials": {"cell_angstrom": [10.5, 10.5, 30.0], "elements": "O O O O O O O O O Si O O Si Si O Si Si Si O O O O O O O Si O O O O O Si O O O O O O O O O O Si Si Si O Si O O O Si O O O Si Si O O Si Si Si O Si O Si Si O O Si O Si Si O Hf O O O O O O O Hf Hf O O O Hf Hf O Hf O O O Hf Hf O Hf O O O Hf O O O O O O Hf O O O O Hf O O Hf O Hf Hf O O O O Hf O Hf O O O O O Hf O Hf Hf O Hf Hf O Hf O Hf O O Lu O Eu Lu O O O Lu Eu Eu O O Lu O O O O O Lu Eu O O Lu O O Eu O O O Eu", "tags": "100100010010101110101101110110001101111000110010000000101110111110110000222121121221112121122211111112121211212221111122122112111222221221222122111111111111111111111111111111", "positions_angstrom": [[3.09, 2.582, 9.912], [7.977, 2.748, 6.634], [0.426, 9.484, 7.216], [2.521, 10.442, 12.433], [2.584, 2.646, 5.507], [4.185, 0.449, 5.968], [9.515, 9.741, 5.03], [1.622, 5.691, 9.634], [2.039, 4.202, 7.533], [7.746, 1.691, 7.83], [10.414, 10.089, 11.988], [6.371, 1.012, 7.373], [2.591, 1.192, 9.217], [0.568, 9.525, 5.59], [8.155, 4.262, 15.122], [5.33, 5.205, 9.471], [1.537, 5.982, 11.209], [9.56, 9.828, 8.004], [6.248, 9.983, 10.073], [1.297, 8.131, 5.093], [8.519, 6.086, 9.974], [3.942, 0.384, 9.414], [8.597, 4.931, 5.393], [8.51, 8.221, 11.659], [7.418, 1.923, 9.434], [1.83, 3.256, 12.791], [0.085, 3.268, 6.005], [0.605, 4.821, 17.24], [5.504, 6.468, 10.492], [8.351, 9.051, 7.249], [9.152, 0.88, 7.834], [5.559, 10.349, 6.626], [3.457, 2.904, 12.431], [0.167, 6.801, 11.45], [2.138, 6.81, 7.268], [1.366, 0.59, 10.066], [9.464, 9.503, 9.59], [5.514, 1.691, 11.284], [1.436, 4.61, 12.036], [9.245, 4.48, 7.977], [2.243, 1.184, 7.659], [7.773, 6.522, 7.344], [9.029, 6.66, 11.437], [4.379, 7.399, 11.259], [9.147, 3.828, 6.468], [1.614, 5.299, 5.21], [4.288, 2.747, 11.008], [8.038, 7.598, 5.007], [1.598, 0.23, 5.257], [6.657, 4.666, 8.603], [1.607, 3.85, 6.015], [4.051, 5.562, 8.526], [10.165, 6.702, 6.373], [6.602, 9.758, 5.486], [6.776, 0.931, 10.565], [1.216, 6.734, 5.933], [0.934, 2.047, 12.2], [9.615, 1.538, 14.913], [4.843, 9.584, 9.377], [2.69, 1.112, 6.09], [8.45, 5.714, 14.358], [2.898, 6.747, 11.685], [9.087, 9.669, 11.164], [3.993, 8.43, 10.066], [1.23, 0.516, 11.703], [8.066, 5.465, 8.524], [5.022, 4.072, 10.562], [8.01, 0.411, 11.548], [8.619, 6.443, 5.971], [5.19, 9.317, 7.858], [2.451, 5.576, 8.281], [8.099, 9.102, 5.637], [5.566, 3.872, 23.176], [4.097, 7.373, 24.563], [2.801, 2.126, 24.938], [4.248, 5.633, 20.971], [5.243, 9.122, 24.989], [6.931, 5.575, 21.322], [9.608, 9.98, 17.486], [8.096, 3.874, 22.986], [5.608, 0.18, 13.979], [6.683, 5.622, 23.466], [1.432, 2.125, 23.463], [1.68, 2.198, 21.243], [9.415, 5.862, 20.578], [1.772, 7.095, 19.378], [1.434, 9.124, 23.461], [0.45, 5.549, 19.256], [10.494, 2.122, 24.99], [3.138, 0.355, 20.899], [6.92, 7.318, 19.345], [2.802, 9.127, 24.936], [2.8, 5.628, 24.937], [4.096, 0.372, 24.566], [8.242, 4.032, 20.778], [4.411, 3.793, 19.22], [3.119, 3.875, 20.902], [4.276, 2.101, 21.189], [1.914, 3.959, 19.225], [9.828, 3.638, 19.607], [5.668, 9.093, 19.568], [2.847, 7.374, 22.978], [1.721, 9.125, 21.276], [5.241, 5.622, 24.988], [1.937, 0.491, 19.272], [8.051, 5.625, 24.942], [7.318, 2.148, 21.228], [0.615, 6.862, 16.235], [0.316, 3.875, 23.176], [6.904, 9.117, 21.342], [0.318, 7.375, 23.175], [10.495, 9.124, 24.989], [9.347, 7.374, 24.568], [7.148, 1.663, 16.653], [9.868, 0.939, 19.984], [5.574, 5.602, 19.386], [7.776, 9.812, 15.267], [7.617, 10.274, 17.18], [4.095, 3.872, 24.566], [8.097, 0.374, 22.984], [10.228, 7.138, 18.005], [8.053, 2.126, 24.943], [8.098, 7.373, 22.984], [0.715, 2.177, 19.293], [1.676, 5.524, 21.342], [6.684, 2.124, 23.468], [4.235, 9.122, 21.059], [7.145, 0.22, 19.284], [5.948, 2.852, 14.391], [2.846, 0.374, 22.98], [5.568, 0.374, 23.176], [9.349, 0.372, 24.567], [0.318, 0.374, 23.172], [1.432, 5.626, 23.462], [3.03, 7.362, 20.88], [5.243, 2.123, 24.993], [6.684, 9.124, 23.466], [8.359, 0.185, 20.888], [5.57, 7.373, 23.175], [9.346, 3.873, 24.57], [8.052, 9.126, 24.941], [8.151, 7.366, 20.888], [2.844, 3.874, 22.982], [10.494, 5.624, 24.991], [7.447, 1.284, 14.407], [2.298, 9.031, 17.448], [3.011, 4.268, 17.263], [5.755, 2.126, 19.657], [1.756, 3.348, 14.385], [1.06, 1.914, 17.238], [4.163, 2.555, 16.501], [3.962, 7.61, 17.081], [10.346, 3.479, 15.611], [2.772, 8.92, 13.998], [2.542, 0.291, 15.233], [0.815, 8.508, 15.036], [6.215, 8.57, 14.253], [6.995, 4.017, 19.194], [9.363, 8.904, 20.546], [4.515, 0.376, 19.205], [4.414, 7.438, 19.214], [4.893, 8.086, 12.582], [6.263, 3.634, 16.242], [4.127, 1.669, 14.307], [10.034, 5.839, 14.869], [5.886, 9.186, 17.512], [0.311, 0.039, 15.786], [4.405, 8.325, 15.216], [7.385, 6.823, 14.742], [0.598, 9.067, 19.084], [8.56, 5.72, 12.67], [5.052, 5.458, 17.347], [2.515, 6.263, 16.275], [3.117, 0.562, 17.374]]}, "structure_after_r2SCAN": {"cell_angstrom": [10.5, 10.5, 30.0], "elements": "O O O O O O O O O Si O O Si Si O Si Si Si O O O O O O O Si O O O O O Si O O O O O O O O O O Si Si Si O Si O O O Si O O O Si Si O O Si Si Si O Si O Si Si O O Si O Si Si O Hf O O O O O O O Hf Hf O O O Hf Hf O Hf O O O Hf Hf O Hf O O O Hf O O O O O O Hf O O O O Hf O O Hf O Hf Hf O O O O Hf O Hf O O O O O Hf O Hf Hf O Hf Hf O Hf O Hf O O Lu O Eu Lu O O O Lu Eu Eu O O Lu O O O O O Lu Eu O O Lu O O Eu O O O Eu", "tags": "100100010010101110101101110110001101111000110010000000101110111110110000222121121221112121122211111112121211212221111122122112111222221221222122111111111111111111111111111111", "positions_angstrom": [[3.137, 2.602, 9.831], [7.977, 2.748, 6.634], [0.426, 9.484, 7.216], [2.633, 10.322, 12.237], [2.584, 2.646, 5.507], [4.185, 0.449, 5.968], [9.515, 9.741, 5.03], [1.629, 5.677, 9.63], [2.039, 4.202, 7.533], [7.746, 1.691, 7.83], [10.47, 10.091, 11.968], [6.371, 1.012, 7.373], [2.601, 1.196, 9.208], [0.568, 9.525, 5.59], [8.205, 4.217, 15.024], [5.344, 5.216, 9.448], [1.57, 5.954, 11.209], [9.56, 9.828, 8.004], [6.292, 9.994, 10.049], [1.297, 8.131, 5.093], [8.555, 6.094, 9.951], [3.924, 0.347, 9.418], [8.597, 4.931, 5.393], [8.564, 8.21, 11.634], [7.428, 1.937, 9.43], [1.93, 3.252, 12.808], [0.085, 3.268, 6.005], [0.95, 4.758, 16.988], [5.586, 6.473, 10.446], [8.351, 9.051, 7.249], [9.152, 0.88, 7.834], [5.559, 10.349, 6.626], [3.527, 2.934, 12.364], [0.214, 6.793, 11.437], [2.138, 6.81, 7.268], [1.341, 0.649, 10.031], [9.488, 9.494, 9.581], [5.508, 1.686, 11.237], [1.481, 4.578, 12.026], [9.245, 4.48, 7.977], [2.243, 1.184, 7.659], [7.773, 6.522, 7.344], [9.076, 6.647, 11.418], [4.468, 7.335, 11.289], [9.147, 3.828, 6.468], [1.614, 5.299, 5.21], [4.318, 2.774, 10.934], [8.038, 7.598, 5.007], [1.598, 0.23, 5.257], [6.657, 4.666, 8.603], [1.607, 3.85, 6.015], [4.051, 5.562, 8.526], [10.165, 6.702, 6.373], [6.602, 9.758, 5.486], [6.806, 0.932, 10.565], [1.216, 6.734, 5.933], [1.079, 2.006, 12.232], [9.793, 1.453, 14.592], [4.871, 9.58, 9.393], [2.69, 1.112, 6.09], [8.535, 5.67, 14.304], [2.945, 6.722, 11.654], [9.139, 9.657, 11.161], [4.087, 8.428, 10.152], [1.306, 0.49, 11.668], [8.066, 5.465, 8.524], [5.055, 4.102, 10.553], [8.072, 0.428, 11.524], [8.619, 6.443, 5.971], [5.19, 9.317, 7.858], [2.451, 5.576, 8.281], [8.099, 9.102, 5.637], [5.959, 3.587, 22.734], [4.49, 7.088, 24.122], [3.194, 1.841, 24.497], [4.604, 5.355, 20.518], [5.636, 8.837, 24.547], [7.278, 5.286, 20.899], [9.894, 9.787, 17.149], [8.489, 3.589, 22.544], [5.972, -0.031, 13.53], [7.076, 5.337, 23.025], [1.825, 1.84, 23.022], [2.1, 1.888, 20.829], [9.772, 5.544, 20.264], [2.262, 6.76, 18.897], [1.827, 8.839, 23.019], [0.858, 5.296, 19.0], [10.888, 1.837, 24.548], [3.556, 0.086, 20.459], [7.278, 7.0, 18.941], [3.195, 8.842, 24.494], [3.193, 5.344, 24.496], [4.49, 0.087, 24.124], [8.599, 3.766, 20.354], [4.841, 3.475, 18.834], [3.529, 3.558, 20.46], [4.682, 1.799, 20.755], [2.295, 3.642, 18.821], [10.207, 3.34, 19.248], [6.086, 8.786, 19.159], [3.24, 7.089, 22.537], [2.126, 8.845, 20.846], [5.634, 5.337, 24.547], [2.413, 0.266, 18.766], [8.444, 5.34, 24.501], [7.697, 1.875, 20.792], [0.887, 6.8, 16.065], [0.709, 3.59, 22.735], [7.269, 8.826, 20.914], [0.71, 7.09, 22.734], [10.888, 8.839, 24.547], [9.74, 7.089, 24.127], [7.399, 1.505, 16.402], [10.33, 0.574, 19.65], [5.91, 5.3, 18.951], [8.091, 9.712, 14.918], [7.962, 10.118, 16.844], [4.488, 3.587, 24.125], [8.49, 0.089, 22.542], [10.505, 6.934, 17.874], [8.446, 1.841, 24.502], [8.491, 7.088, 22.543], [1.087, 1.896, 18.91], [2.037, 5.241, 20.903], [7.077, 1.839, 23.027], [4.625, 8.829, 20.629], [7.544, -0.053, 18.905], [6.216, 2.619, 14.072], [3.239, 0.09, 22.538], [5.962, 0.089, 22.735], [9.742, 0.088, 24.126], [0.711, 0.089, 22.731], [1.825, 5.341, 23.021], [3.436, 7.095, 20.444], [5.636, 1.838, 24.552], [7.078, 8.839, 23.024], [8.746, -0.096, 20.502], [5.964, 7.088, 22.734], [9.74, 3.588, 24.128], [8.445, 8.842, 24.5], [8.517, 7.058, 20.469], [3.237, 3.589, 22.54], [10.887, 5.339, 24.549], [7.736, 1.114, 14.022], [2.326, 8.567, 16.969], [3.115, 3.924, 16.664], [6.152, 1.824, 19.225], [1.895, 3.377, 14.398], [1.134, 1.786, 16.874], [4.421, 2.155, 16.092], [4.101, 7.206, 16.754], [10.35, 3.382, 15.554], [2.809, 8.641, 13.79], [2.595, 0.13, 14.88], [0.822, 8.382, 14.747], [6.332, 8.534, 14.33], [7.379, 3.775, 18.74], [9.714, 8.616, 20.313], [4.96, 0.055, 18.822], [4.803, 7.184, 18.776], [4.973, 7.862, 12.689], [6.422, 3.355, 15.959], [4.388, 1.354, 13.888], [10.095, 5.809, 14.823], [6.355, 8.916, 17.099], [0.487, -0.024, 15.467], [4.454, 8.615, 15.278], [7.458, 6.779, 14.65], [0.885, 8.909, 18.82], [8.622, 5.658, 12.609], [5.22, 5.171, 16.928], [2.738, 6.103, 15.646], [3.649, -0.028, 16.865]]}, "run_times": ["melt and quench of 2 cells with the learned potential PET-MAD, 64 runs (174 atoms): 2,977 to 5,186 s each on 4 vCPUs (AMD EPYC, Intel Xeon).", "r²SCAN relaxation in VASP, 128 runs (174 atoms): 2,202 to 7,858 s each on 16 vCPUs (AMD EPYC, Intel Xeon).", "HSE06 single point in VASP, 4 runs (174 atoms): 1,638 to 2,605 s each on 16 vCPUs (AMD EPYC, Intel Xeon)."]}